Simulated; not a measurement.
{"formula": "Zn4Te3Se", "space_group": "P-43m", "property": "point defect", "of": {"defect": "Se on Zn's site"}, "method": {"name": "r²SCAN+rVV10 supercell at one k-point, searched from several starting structures in PBEsol, corrected for its size, and set against HSE06's band edges", "program": "VASP 6.6.1, with our DFT code for the band edges and the permittivity, and pydefect 0.10.1 for the correction", "known_error": "This sort of defect wasn't checked systematically, but donors' levels deeper than 0.1 eV were 0.4 eV from measured ones on average, and anion vacancies' 0.6 eV; formation energies were 0.5 eV off for Schottky and Frenkel pairs, nearly all in halides, and a like calculation of neutral oxygen vacancies was 0.8 eV off."}, "notes": ["Charges from +4 to −2 were calculated, in a supercell of 48 atoms whose images lie 10.3 Å apart. There, at one mean-value k-point, away from Γ, VASP relaxed 27 defect structures with PBEsol, and then, with r²SCAN+rVV10, the best at each charge that the defect held. A relaxation stops, often at its first step in the second functional, once it is predicted to gain under 4 meV more in the first or 8 meV in the second, and that gain is counted. One that runs out of steps may have up to 50 meV left. The size correction (after Kumagai and Oba) uses a static permittivity of 10.2.", "The remaining notes are on the crystal's structure and ground state.", "The gap in r²SCAN+rVV10 is typically 20 to 30% too narrow, by our tests.", "With spin–orbit coupling a gap in r²SCAN+rVV10 is usually too narrow, so it needn't be nearer the real one than the gap without."], "caution": "Some of these results are doubtful; see the notes after them.", "values": {"host_band_gap_eV": 2.08, "stable_charges": [2, 1, 0, -2], "transition_levels": [{"charges": "+2/+1", "above_valence_band_eV": 0.01, "below_conduction_band_eV": 2.07}, {"charges": "+1/0", "above_valence_band_eV": 0.25, "below_conduction_band_eV": 1.83}, {"charges": "0/-2", "above_valence_band_eV": 1.48, "below_conduction_band_eV": 0.6}], "formation_energy_with_fermi_level_at_valence_band_top_eV": {"+2": 1.85, "+1": 1.86, "0": 2.12, "-1": 3.76, "-2": 5.08}, "formation_energy_with_fermi_level_in_mid_gap_eV": 2.12, "growth_for_these_energies": {"favours_the_defect": "most", "chemical_potentials_from_elements_at_0_K_eV": {"Se": -0.59, "Zn": -1.07}, "in_equilibrium_with": ["the phases into which the crystal would decompose, in its place", "elemental Te", "solid ZnSe from the Materials Project"]}, "opposite_growth": {"chemical_potentials_from_elements_at_0_K_eV": {"Se": -1.66, "Zn": 0.0}, "in_equilibrium_with": ["the phases into which the crystal would decompose, in its place", "elemental Zn", "solid ZnTe from the Materials Project"], "adds_to_formation_energy_eV": 2.13}, "unpaired_electrons": {"+2": 0, "+1": 1, "0": 0, "-2": 0}, "capture_of_a_carrier": {"charge_before": -2, "captures": "hole", "zero_phonon_line_eV": 1.32, "relaxation_energy_eV": 0.62, "mean_phonon_energy_meV": 9, "huang_rhys_factor": 70.7, "classical_barrier_to_nonradiative_capture_eV": 0.2, "emission_peak_if_radiative_eV": 0.71, "emission_width_at_300_K_eV": 0.42}}, "structure": {"cell": {"a": 5.974}, "sites": [["Zn", "4e", 0.2406, 0.2406, 0.2406], ["Te", "3c", 0, 0.5, 0.5], ["Se", "1a", 0, 0, 0]], "relaxed_in": "r²SCAN+rVV10", "starting_structure": "an ordered model of a disordered alloy, made by putting other elements into a structure from the Materials Project or the Crystallography Open Database and relaxing it with the learned potential PET-OMat"}, "ground_state": {"method": "r²SCAN+rVV10", "program": "our DFT code", "energy_above_hull_meV_per_atom": 18, "magnetic_order": "none"}, "notes_on_the_results": {"notes": ["Aligned by the mean electrostatic potential, HSE06's valence-band top lies 0.27 eV below r²SCAN+rVV10's, and its conduction-band bottom 0.24 eV above r²SCAN+rVV10's, whose gap is 1.58 eV with the supercell's settings. These values leave out spin–orbit coupling, which narrows the ground state's gap by 0.24 eV. Unless it is said below, a deep level stays put while those edges move, so its depth changes by that edge's shift.", "The level (0/−2) takes more than one electron at once (negative U), and there the charge −1 lies 0.16 eV higher.", "At a charge of +2, it has 3 Te at 2.71 to 2.73 Å and 1 Se at 2.91 Å, where Zn had 1 Se at 2.49 Å and 3 Te at 2.62 Å. At a charge of +1, with one unpaired electron and 79% of the atoms' spin on two Se and three Te, it has 3 Te at 2.70 to 2.74 Å and 1 Se at 3.25 Å, where Zn had 1 Se at 2.49 Å and 3 Te at 2.62 Å, and lies 0.6 Å off the site. At a charge of 0, it has 3 Te at 2.70 to 2.75 Å, where Zn had 1 Se at 2.49 Å and 3 Te at 2.62 Å, and lies 1.0 Å off the site. At a charge of −2, it has 2 Zn at 2.46 to 2.71 Å and 2 Te at 2.76 to 2.79 Å, where Zn had 1 Se at 2.49 Å and 3 Te at 2.62 Å, and lies 1.6 Å off the site, and one Te atom has moved 1.2 Å away from the defect's site.", "These energies put the crystal 18 meV per atom above its competing phases of other formulas, which is within the functional's error, so it is taken as level with them, which narrows the chemical potentials' range or fixes them.", "At a charge of −2 the defect can capture a hole from the valence-band top, which frees 1.32 eV. The atoms then move, by 9.7 amu^½ Å in mass-weighted distance, and give 0.62 eV to phonons, so the emission peaks at 0.71 eV. Of that relaxation, 0.05 eV is the correction for the cell's size, mostly for the ions' polarisation beyond it. The motion and its forces are only those within the cell. By the forces that set off that motion, the phonons' mean energy is 9 meV, and so the Huang–Rhys factor is 71. That makes the band 0.17 eV wide at half its height in the cold, and 0.42 eV at 300 K. The two states' parabolas cross 0.20 eV up, which is the classical barrier to capture without light. Any error in HSE06's gap passes into these energies. This capture is at the level (−1/−2), 1.32 eV above the valence-band top and 0.76 eV below the conduction-band bottom. That isn't among the levels above, since the state at a charge of −1 misses being stable by 0.16 eV where it comes nearest. In that state, with one unpaired electron and 71% of the atoms' spin on one Se and one Te, it has 1 Zn at 2.45 Å and 2 Te at 2.70 to 2.80 Å, where Zn had 1 Se at 2.49 Å and 3 Te at 2.62 Å, and lies 1.2 Å off the site, and one Zn atom has moved 1.1 Å towards the defect's site. Stiff modes rule the phonons' mean energy, so the Huang–Rhys factor is a lower bound. In our tests in GaN, this method's emission peaks were 0.15 to 0.9 eV too low.", "That near the valence-band top, and at so high a charge, (+2/+1) may not lie in the gap at all, given the error of the correction for the cell's size.", "The level (+2/+1) lies inside r²SCAN's own valence band, and would leave the gap if it moved with that edge to HSE06's. The level (+1/0) lies inside r²SCAN's own valence band, and would leave the gap if it moved with that edge to HSE06's. The charge +1 is stable by only 0.12 eV, which is within this method's error, so it may not be stable at all. Only the nearest neighbours are listed, so longer bonds may be left out."]}, "run_times": {"this_property": ["Our DFT code, r²SCAN single point, 2 runs (8 atoms): 5 s (54 k-points) and 8 s (256 k-points) on 4 vCPUs (AMD EPYC 9R45).", "Our DFT code, r²SCAN single point with band energies, 3 runs (8 atoms): from 6 s (5×5×5 k-mesh, bands at 4 k-points) to 14 s (54 k-points, bands at 19 k-points) on 4 vCPUs, summing to 33 s.", "Our DFT code, HSE06 single point with band energies (8 atoms, 54 k-points, bands at 1 k-point): 15 s on 16 vCPUs (AMD EPYC).", "Our DFT code, r²SCAN DFPT Γ-point phonons, permittivity and Born charges with their ground state (8 atoms, 5×5×5 k-mesh, 5×5×5 k-mesh for the density and further k-points of its own for the field's response): 30 s on 16 vCPUs (AMD EPYC).", "pydefect, finite-size charge corrections, 27 runs: 2 to 4 s each on 4 vCPUs, summing to 62 s.", "Its runs, timed or not, include those on the perfect crystal, and any on an element, but not those behind its hull of competing phases."]}}